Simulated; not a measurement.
{"formula": "C8N2F4", "space_group": "P2_12_12_1", "property": "relaxed structure and formation energy", "method": {"name": "r²SCAN+rVV10", "program": "dft", "known_error": "On crystals of molecules or chains in our tests, it missed measured formation enthalpies by 0.07 eV per atom and volumes by 3% on average. Its competing phases and elements may have used any of our builds. Put on one zero, their energies agreed within 0.13 meV per atom in nine of ten, but about one magnetic run in fifty ended in another state."}, "notes": ["A learned potential took the relaxation's first steps, and DFT finished it. No distortion of lower symmetry was looked for, except any that an order of spins or orbitals brings, so the crystal may be unstable against one.", "The hull is built from a list of measured and predicted phases of these elements, in the same method. Most of those were relaxed by a learned potential and then loosely by DFT, which in a few left the potential's cell as it was.", "The cohesive energy is relative to free atoms, and not to free molecules.", "A label such as C1 counts that element's sites, in the structure's order.", "The formation energy is relative to graphite, N₂ molecules and F₂ molecules.", "Our list of phases has no other structure of this formula, so none was compared.", "In a crystal of molecules, the gap in r²SCAN+rVV10 was typically 35 to 45% narrower than by G₀W₀ in our tests."], "structure": {"cell": {"a": 5.485, "b": 10.417, "c": 12.279}, "sites": [["C", "4a", 0.0894, 0.1189, 0.1252], ["C", "4a", 0.0896, 0.0089, 0.0573], ["C", "4a", 0.0945, 0.4187, 0.4309], ["C", "4a", 0.0931, 0.6341, 0.2978], ["C", "4a", 0.2247, 0.0076, 0.4785], ["C", "4a", 0.225, 0.4577, 0.7861], ["C", "4a", 0.2242, 0.565, 0.8527], ["C", "4a", 0.2253, 0.7877, 0.6147], ["N", "4a", 0.0665, 0.0191, 0.4172], ["N", "4a", 0.067, 0.7151, 0.6063], ["F", "4a", 0.0523, 0.4418, 0.7127], ["F", "4a", 0.0502, 0.6518, 0.8429], ["F", "4a", 0.1009, 0.3155, 0.4931], ["F", "4a", 0.0965, 0.7362, 0.234]], "relaxed_in": "r²SCAN+rVV10", "before_relaxation": {"source": "a measured one from the Crystallography Open Database", "space_group": "P2_12_12_1", "cell": {"a": 5.655, "b": 10.644, "c": 12.35}, "sites": [["C", "4a", 0.086, 0.1176, 0.1239], ["C", "4a", 0.0868, 0.0098, 0.0572], ["C", "4a", 0.0911, 0.4212, 0.431], ["C", "4a", 0.0917, 0.6327, 0.2999], ["C", "4a", 0.2315, 0.0063, 0.4785], ["C", "4a", 0.2311, 0.4569, 0.7885], ["C", "4a", 0.2317, 0.5627, 0.8541], ["C", "4a", 0.234, 0.7896, 0.6128], ["N", "4a", 0.0779, 0.0172, 0.4165], ["N", "4a", 0.0803, 0.7182, 0.6032], ["F", "4a", 0.0612, 0.4414, 0.7156], ["F", "4a", 0.0616, 0.6479, 0.844], ["F", "4a", 0.0945, 0.3196, 0.4926], ["F", "4a", 0.0963, 0.734, 0.2369]]}}, "values": {"formation_energy_eV_per_atom": -0.328, "energy_above_hull_meV_per_atom": 406, "cohesive_energy_eV_per_atom": 5.67, "band_gap_eV": 3.38, "gap_is_direct": true, "least_direct_gap_eV": 3.38, "density_g_per_cm3": 1.89, "volume_Å3_per_atom": 12.53, "magnetic_order": "none", "dimensions_of_bonding": 0, "is_polar": false, "nearest_neighbours_Å": {"C–N": 1.16, "C–F": 1.32, "C–C": 1.38}, "neighbours": {"C1 and C2": "3 C at 1.39 to 1.42 Å", "C3, C4, C6 and C7": "1 F at 1.32 Å and 2 C at 1.38 to 1.39 Å", "C5 and C8": "1 N at 1.16 Å and 1 C at 1.41 to 1.42 Å (N–C–C 177°)", "N1 and N2": "1 C at 1.16 Å", "F1, F2, F3 and F4": "1 C at 1.32 Å"}, "lowest_mixture_of_other_formulas": [{"formula": "C", "share_of_atoms": 0.5}, {"formula": "CF4", "space_group": "C2/c", "share_of_atoms": 0.357, "formation_energy_eV_per_atom": -2.036, "structure_is_from": "the Materials Project"}, {"formula": "N2", "space_group": "P4_2/mnm", "share_of_atoms": 0.143, "formation_energy_eV_per_atom": -0.047, "structure_is_from": "the Materials Project"}], "energy_above_that_mixture_meV_per_atom": 406}, "measured": ["Measured at 100 K: a = 5.655 Å, b = 10.644 Å and c = 12.350 Å (Hibbs et al., The Journal of Physical Chemistry B, 2004; COD 1506823). The relaxed volume is 5.6% smaller. In the measured cell, the relaxed fractional coordinates put every atom within 0.10 Å of its measured place.", "Measured: volume 13.27 Å³/atom (100 K, diffraction)."], "notes_on_the_results": {"notes": ["Its volume ends 6% smaller than in the measured structure from which it began. The calculation leaves out thermal and zero-point expansion.", "The strongest bonds, judged by their lengths, form separate C₈N₂F₄ groups, and the shortest contact between those is F–F at 2.77 Å.", "The relaxed crystal is itself among the listed phases, and the Materials Project or the COD lists a sample in its space group.", "No moments survive from a start with parallel spins.", "The band gap is direct, at a point near k = (0.48, 0, 0). The valence bands are as high at the zone-boundary point k = (0.5, 0.5, 0), to within 0.01 eV. Here k is in the reciprocal axes of the conventional cell."]}, "run_times": {"relaxation_and_ground_state": ["The learned potential PET-MAD, first guess at the structure, which DFT may not use (56 atoms): 37 s on 4 vCPUs (Intel Xeon).", "r²SCAN+rVV10 single point (56 atoms, 16 k-points, spin-polarised): 67 s on 4 vCPUs (Intel Xeon 6975P-C).", "r²SCAN+rVV10 relaxation (56 atoms, 16 k-points, 9 steps): 2.1 min on 4 vCPUs (Intel Xeon 6975P-C).", "r²SCAN+rVV10 relaxation (56 atoms, 60 k-points, 2 steps): 18 s on 16 vCPUs (AMD EPYC).", "r²SCAN+rVV10 single point with band energies (56 atoms, 16 k-points, bands at 53 k-points): 53 s on 16 vCPUs (Intel Xeon 6975P-C).", "r²SCAN+rVV10 single point with band energies, 4 runs (56 atoms, 16 k-points): from 30 s (bands at 6 k-points) to 2.6 min (bands at 29 k-points) on 4 vCPUs, summing to 6.4 min.", "Together these used 60 vCPU-minutes."]}}